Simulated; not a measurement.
{"formula": "TiV4Si3", "space_group": "I4/mcm", "property": "orbital make-up of the electronic states", "method": {"name": "r²SCAN, with Löwdin's projections of the states", "program": "our DFT code", "known_error": "In our tests on 61 crystals, our DFT code and VASP agreed within 0.05 eV on a centre and 1 point on a share nine times in ten, but another choice of orbitals often changes a share by 10 to 60% of itself, and typically moves a centre by 0.1 eV, or by 0.3 for an early metal's d and 0.7 for a metal's p."}, "notes": ["Our DFT code projects the states on free atoms' orbitals, made orthogonal by Löwdin's method, and our own script averages over energy, so counts and shares are approximate.", "A shell's centre is the mean energy of the middle 80% of its filled states, over all its element's atoms, and its marks are the means around their 10% and 90% points. Its count includes its share of the bonds, so a formally empty shell has one too.", "Energies are from the Fermi level, and states are counted down to −17 eV. A shell may have gaps between its marks, so its centre is a mean and needn't be a level. Weight in a distant band can pull a mark far out, and the centre too.", "Densities of states are of both spins, and are converged to about 5%, except beside narrow peaks and in dips. Those at the Fermi level are averaged over about 0.1 eV, so beside a steep edge they take in its tail.", "The rest of the states lies in shells that aren't named, such as most elements' outer s, or in no orbital, as between the atoms. Most metals' empty p shells aren't projected on, so their neighbours' counts and shares take in part of that weight."], "caution": "The crystal's structure or ground state is in some doubt; see the notes after the results.", "structure": {"cell": {"a": 9.53, "c": 4.706}, "sites": [["Ti", "4b", 0, 0.5, 0.25], ["V", "16k", 0.0732, 0.2209, 0], ["Si", "4a", 0, 0, 0.25], ["Si", "8h", 0.1699, 0.6699, 0]], "relaxed_in": "r²SCAN", "starting_structure": "a calculated one from the Materials Project"}, "values": {"filled_shells": {"Ti 3d": {"electrons_per_atom": 3.1, "centre_eV": -1.78, "lower_mark_eV": -4.6, "upper_mark_eV": -0.3}, "V 3d": {"electrons_per_atom": 4.0, "centre_eV": -1.81, "lower_mark_eV": -4.6, "upper_mark_eV": -0.4}, "Si 3p": {"electrons_per_atom": 3.1, "centre_eV": -3.69, "lower_mark_eV": -6.8, "upper_mark_eV": -1.8}}, "states_at_the_fermi_level_per_eV_per_atom": 0.69, "mean_states_per_eV_per_atom_in_ranges_from_the_fermi_level": {"−1.5 to 0 eV": 0.9, "−0.3 to 0 eV": 0.78, "0 to 0.3 eV": 0.69, "0 to 1.5 eV": 0.85}, "shares_at_the_fermi_level_percent": {"V 3d": 66, "Ti 3d": 18, "Si 3p": 6, "the rest": 10}, "states_at_the_fermi_level_per_eV_per_atom_of_its_element": {"Ti 3d": 1.01, "V 3d": 0.9, "Si 3p": 0.11}}, "ground_state": {"method": "r²SCAN", "program": "our DFT code", "energy_above_hull_meV_per_atom": 91, "magnetic_order": "antiferromagnetic"}, "notes_on_the_results": {"notes": ["Within 1.5 eV of the Fermi level the density of states, per eV and atom and averaged over about 0.1 eV, is highest (1.50) at −1.25 eV. It stays above half of that from −1.43 to −0.68 eV. Within 1.5 eV of the Fermi level it is lowest (0.52) at −0.50 eV.", "The remaining notes are on the crystal's structure and ground state.", "DFT often gives a metal weak moments that the real one lacks, so this one's may not be real."]}, "run_times": {"this_property": ["Our DFT code, r²SCAN single point with density of states (16 atoms, 9×9×9 k-mesh, 16×16×16 k-mesh for the density of states, spin-polarised): 5.8 min on 16 vCPUs (Intel Xeon)."]}}